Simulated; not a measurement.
{"formula": "Tl3BrCl2", "space_group": "Immm", "property": "Bader charges", "method": {"name": "r²SCAN+rVV10, with Bader's analysis of the density", "program": "our DFT code", "known_error": "In our tests on over 100 crystals, our DFT code's and VASP's mean charges of an element differed by 0.01 e in the median, and by about 0.3 e at most, in perchlorates, where our DFT code's match a calculation with all the electrons."}, "notes": ["A Bader charge is not an oxidation state: in a salt it's usually smaller, and in an alloy it also counts how the atoms share the space.", "Our own script averages the atoms' charges, and gives any maximum of the density on a bond between two like atoms of a non-metal or metalloid to those atoms.", "The values leave out spin–orbit coupling.", "The remaining notes are on the crystal's structure and ground state.", "Without spin–orbit coupling, the gap in r²SCAN+rVV10 of a halide of Tl or Pb is typically about 10% too narrow.", "With spin–orbit coupling a gap in r²SCAN+rVV10 is usually too narrow, so it needn't be nearer the real one than the gap without."], "values": {"mean_charges_e": {"Tl": 0.71, "Br": -0.66, "Cl": -0.73}, "mean_basin_volumes_Å3": {"Tl": 32.4, "Br": 38.2, "Cl": 32.7}}, "structure": {"cell": {"a": 4.561, "b": 6.453, "c": 13.636}, "sites": [["Tl", "2a", 0, 0, 0], ["Tl", "4i", 0, 0, 0.3252], ["Br", "2d", 0.5, 0, 0.5], ["Cl", "4j", 0.5, 0, 0.164]], "relaxed_in": "r²SCAN+rVV10", "starting_structure": "a calculated one from the Alexandria database"}, "ground_state": {"method": "r²SCAN+rVV10", "program": "our DFT code", "energy_above_hull_meV_per_atom": 40, "magnetic_order": "none"}, "run_times": {"this_property": ["Our DFT code, r²SCAN+rVV10 single point with Bader charges (6 atoms, 192 k-points): 12 s on 4 vCPUs (Intel Xeon)."]}}